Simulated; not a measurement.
{"material": "TiSb₂ on Si(111)", "family": "metallic compounds on silicon and germanium", "design": {"semiconductor": "Si", "face": "(111)", "contact": "TiSb2"}, "name": "TiSb₂ on Si(111)", "semiconductor": "Si", "semiconductor_face": "(111)", "contact": "TiSb2", "contact_structure": "relaxed from COD 8100156", "contact_space_group": "I4/mcm", "spin": "none, so any magnetic order is left out", "terminating_element": null, "segregated_element": null, "method": "Periodic cells of alternating semiconductor and contact, each with two interfaces and its own orientation of the contact, which takes the strain. The learned potential PET-MAD chose each cell's endings and arrangement. Our DFT code then relaxed all but the semiconductor's middle in r²SCAN (PAW, 480 eV). A barrier joins r²SCAN's Fermi level to the bulk's HSE06 band edges through the electrostatic potential in that middle, with spin–orbit coupling in the valence edge. It and the interface energy are means of the cell's two interfaces. The interface energy is against the bulk semiconductor and the strained contact, whose strain energy is the learned potential's, at the chemical potentials given, which are in the middle of any range that is left free, and against the pure element for any added atoms. That with no reservoir has each cell at the potentials that favour it least, of those that the two crystals allow. A relaxation has settled once its forces are under 0.12 eV/Å and the next step promises under 0.03 eV, or once they are under 0.35 eV/Å and two steps have gained under 0.03 eV.", "check_against_measurements": {"summary": "This method failed its comparison with measurements on such contacts. Against published barriers of 12 compound contacts on Si and Ge, half of them sputtered nitrides and most with one reading, it was 0.30 eV off (root mean square). The difference between two contacts was 0.36 eV off, which is worse than the 0.26 eV of predicting none, and had the right sign in only 7 of 18 pairs that differ by 0.2 eV or more. Three of the nitrides, including the worst miss, had an amorphous layer at the interface, which the calculation lacks, but it fails without them too. SiGe and interface energies are unchecked. So these values are this method's, and aren't known to be a real contact's.", "properties": {}}, "notes": ["every interface is clean and at 0 K; the search lets the outer 3 to 4 Å of each crystal mix, which for a reactive metal can take up most or all of the contact, as that may be only 11 Å thick", "the search is short and can miss the lowest arrangement, and the barriers have no image lowering or band bending", "the k-mesh is shifted to leave out the zone's centre, so states at a band's very edge aren't sampled; a negative barrier means that the Fermi level lies in the band, and its size is rough", "VASP supplied the band edges' small steps from the k-mesh to the true extrema, and the spin–orbit shift"], "electron_barrier_eV": 0.41, "hole_barrier_eV": 0.71, "hse06_band_gap_eV": 1.12, "interface_energy_J_per_m2": 1.09, "interface_energy_with_no_reservoir_J_per_m2": 1.27, "values_are": "means over the cells", "cells_without_a_result": 0, "barrier_standard_error_eV": 0.08, "barrier_standard_error_is": "from the 0.14 eV by which such a contact's cells usually scatter", "chemical_potentials_against_the_elements_eV": {"Si": 0.0, "Ti": -0.63, "Sb": -0.32}, "cells": [{"contact_face": "(101)", "contact_strains_percent": [1.3, -0.5], "area_angstrom2": 89.7, "formula": "Sb42Si112Ti23", "electron_barrier_eV": 0.51, "hole_barrier_eV": 0.61, "interface_energy_J_per_m2": 1.04, "k_mesh": [4, 2, 1], "largest_force_eV_per_angstrom": 0.087, "relaxation_settled": true, "thickest_mixed_layer_angstrom": 0.0, "contact_atoms": 65, "contact_atoms_over_3.6_angstrom_from_the_semiconductors": 45, "structure_from_the_learned_potential": {"lattice_angstrom": [[0.0, 6.662, 0.0], [-13.463, -3.331, 0.0], [-6.363, -4.194, 41.397]], "species": ["Sb", "Sb", "Sb", "Ti", "Ti", "Ti", "Sb", "Sb", "Sb", "Sb", "Sb", "Ti", "Ti", "Ti", "Sb", "Sb", "Sb", "Sb", "Ti", "Si", "Si", "Si", "Si", "Si", "Si", "Si", "Si", "Si", "Si", "Si", "Si", "Si", "Si", "Si", "Si", "Si", "Si", "Si", "Si", "Si", "Si", "Si", "Si", "Si", "Si", "Si", "Si", "Si", "Si", "Si", "Si", "Si", "Si", "Si", "Si", "Si", "Si", "Si", "Si", "Si", "Si", "Si", "Si", "Si", "Si", "Si", "Si", "Si", "Si", "Si", "Si", "Si", "Si", "Si", "Si", "Si", "Si", "Si", "Si", "Si", "Si", "Si", "Si", "Si", "Si", "Si", "Si", "Si", "Si", "Si", "Si", "Si", "Si", "Si", "Si", "Si", "Si", "Si", "Si", "Si", "Si", "Si", "Si", "Si", "Si", "Si", "Si", "Si", "Si", "Si", "Si", "Si", "Si", "Si", "Si", "Si", "Si", "Si", "Si", "Si", "Si", "Si", "Si", "Si", "Si", "Si", "Si", "Si", "Si", "Si", "Si", "Ti", "Sb", "Sb", "Sb", "Ti", "Sb", "Ti", "Ti", "Sb", "Sb", "Sb", "Sb", "Sb", "Ti", "Ti", "Ti", "Sb", "Sb", "Sb", "Sb", "Sb", "Sb", "Ti", "Ti", "Ti", "Sb", "Sb", "Sb", "Sb", "Sb", "Sb", "Ti", "Ti", "Ti", "Sb", "Sb", "Sb", "Sb", "Sb", "Sb", "Ti", "Ti", "Ti", "Sb", "Sb", "Sb"], "cartesian_positions_angstrom": [[-7.376, 3.848, -16.827], [-11.91, 0.475, -16.809], [-2.929, 0.477, -16.734], [-10.112, -1.816, -16.461], [-5.664, 1.497, -16.357], [-1.157, 4.815, -16.35], [-8.356, 0.542, -15.949], [-12.868, -2.876, -15.922], [-3.939, 3.825, -15.769], [-9.966, 2.595, -14.679], [-1.081, 2.592, -14.447], [-8.231, -1.807, -14.322], [-12.535, 1.483, -14.188], [-3.747, 1.515, -14.184], [-5.485, -0.863, -14.179], [-6.637, 2.559, -13.834], [-10.812, -0.759, -13.821], [-1.737, 5.962, -13.661], [-12.807, -2.574, -13.085], [-3.833, 2.174, -11.593], [-11.656, 2.178, -11.581], [-5.703, -1.149, -11.487], [-7.619, 2.174, -11.428], [-9.624, -1.134, -11.472], [-0.063, 2.271, -11.277], [-1.965, 5.498, -11.168], [-9.651, 3.261, -10.775], [-7.653, -0.057, -10.706], [-5.7, 3.291, -10.636], [-3.881, 0.038, -10.572], [-11.551, 0.011, -10.58], [-2.022, 3.263, -10.533], [-0.017, 6.632, -10.502], [-9.604, 3.319, -8.352], [-7.688, -0.016, -8.306], [-5.758, 3.336, -8.266], [-3.861, 0.007, -8.221], [-1.939, 3.326, -8.2], [-11.512, 0.019, -8.23], [-13.434, 3.349, -8.175], [-7.695, 4.432, -7.492], [-9.588, 1.124, -7.477], [-5.784, 1.114, -7.468], [-11.492, -2.212, -7.469], [-13.454, 1.103, -7.454], [-3.857, 4.448, -7.443], [-1.926, 1.106, -7.441], [-7.693, 4.442, -5.104], [-3.846, 4.442, -5.104], [-5.77, 1.11, -5.104], [0.0, 4.442, -5.104], [-1.923, 1.11, -5.104], [-9.616, 1.11, -5.104], [-11.539, -2.221, -5.104], [-5.77, -1.11, -4.318], [-1.923, 5.552, -4.318], [-3.846, 2.221, -4.318], [-11.539, 2.221, -4.318], [0.0, 2.221, -4.318], [-7.693, 2.221, -4.318], [-9.616, -1.11, -4.318], [-5.77, -1.11, -1.963], [-1.923, 5.552, -1.963], [-3.846, 2.221, -1.963], [-11.539, 2.221, -1.963], [0.0, 2.221, -1.963], [-7.693, 2.221, -1.963], [-9.616, -1.11, -1.963], [-3.846, 0.0, -1.178], [0.0, 6.662, -1.178], [-1.923, 3.331, -1.178], [-9.616, 3.331, -1.178], [-11.539, 0.0, -1.178], [-5.77, 3.331, -1.178], [-7.693, 0.0, -1.178], [-3.846, 0.0, 1.178], [0.0, 6.662, 1.178], [-1.923, 3.331, 1.178], [-9.616, 3.331, 1.178], [-11.539, 0.0, 1.178], [-5.77, 3.331, 1.178], [-7.693, 0.0, 1.178], [-1.923, 1.11, 1.963], [-11.539, -2.221, 1.963], [0.0, 4.442, 1.963], [-7.693, 4.442, 1.963], [-9.616, 1.11, 1.963], [-3.846, 4.442, 1.963], [-5.77, 1.11, 1.963], [-1.923, 1.11, 4.318], [-11.539, -2.221, 4.318], [0.0, 4.442, 4.318], [-7.693, 4.442, 4.318], [-9.616, 1.11, 4.318], [-3.846, 4.442, 4.318], [-5.77, 1.11, 4.318], [0.0, 2.221, 5.104], [-9.616, -1.11, 5.104], [-11.539, 2.221, 5.104], [-5.77, -1.11, 5.104], [-7.693, 2.221, 5.104], [-1.923, 5.552, 5.104], [-3.846, 2.221, 5.104], [-3.86, 2.225, 7.44], [-5.802, -1.116, 7.444], [-1.892, 5.542, 7.451], [-7.729, 2.221, 7.469], [-13.443, -1.105, 7.47], [-9.644, -1.12, 7.49], [-11.525, 2.216, 7.5], [-3.843, -0.021, 8.156], [-5.793, 3.328, 8.201], [-1.928, 3.313, 8.199], [-7.722, -0.006, 8.246], [-13.447, -3.319, 8.267], [-9.62, 3.34, 8.352], [-11.544, 0.007, 8.353], [-3.823, -0.085, 10.479], [-5.767, 3.347, 10.53], [-1.986, 3.315, 10.527], [-7.757, -0.028, 10.609], [-0.013, 6.648, 10.641], [-9.604, 3.328, 10.768], [-11.534, -0.008, 10.767], [-5.776, 1.076, 11.197], [-0.104, 4.413, 11.369], [-1.941, 1.131, 11.403], [-3.869, 4.367, 11.466], [-7.618, 4.456, 11.485], [-11.571, -2.249, 11.584], [-9.593, 1.114, 11.622], [-3.774, -0.054, 12.995], [-1.203, 5.131, 13.646], [-5.73, 1.781, 13.671], [-10.157, -1.532, 13.89], [-8.47, 0.697, 14.011], [-6.672, 4.954, 13.992], [-3.861, 3.961, 14.101], [-12.725, -2.644, 14.138], [-1.938, 1.726, 14.17], [-11.066, 1.758, 14.49], [-8.25, 3.019, 15.651], [-12.648, -0.3, 15.802], [-3.67, -0.455, 15.782], [-6.426, 0.603, 16.204], [-1.895, 3.972, 16.276], [-10.934, -2.646, 16.338], [-9.138, -0.352, 16.655], [-4.652, 2.921, 16.642], [-0.168, 6.311, 16.693], [-1.72, 1.669, 17.976], [-6.194, 4.958, 17.951], [-10.675, 1.676, 18.023], [-13.413, 0.67, 18.453], [-4.469, 0.632, 18.392], [-8.919, 3.976, 18.409], [-2.704, 4.983, 18.872], [-7.196, 1.646, 18.816], [-11.655, -1.651, 18.914], [-4.235, 2.948, 20.213], [-8.709, -0.373, 20.217], [-13.189, 2.972, 20.232], [-2.486, 0.639, 20.601], [-6.977, 3.964, 20.615], [-11.44, 0.651, 20.667], [-5.24, -0.377, 21.032], [-9.698, 2.964, 21.068], [-0.737, 2.971, 21.046], [-2.263, 5.011, 22.38], [-6.786, 1.638, 22.384], [-11.218, -1.667, 22.442], [-0.506, 0.677, 22.827], [-5.032, 3.972, 22.824], [-9.492, 0.637, 22.893], [-3.289, 1.651, 23.214], [-7.759, -1.691, 23.298], [-12.201, 1.678, 23.295]]}, "structure_relaxed_in_r2scan": {"lattice_angstrom": [[0.0, 6.662, 0.0], [-13.463, -3.331, 0.0], [-6.435, -4.163, 41.383]], "species": ["Sb", "Sb", "Sb", "Ti", "Ti", "Ti", "Sb", "Sb", "Sb", "Sb", "Sb", "Ti", "Ti", "Ti", "Sb", "Sb", "Sb", "Sb", "Ti", "Si", "Si", "Si", "Si", "Si", "Si", "Si", "Si", "Si", "Si", "Si", "Si", "Si", "Si", "Si", "Si", "Si", "Si", "Si", "Si", "Si", "Si", "Si", "Si", "Si", "Si", "Si", "Si", "Si", "Si", "Si", "Si", "Si", "Si", "Si", "Si", "Si", "Si", "Si", "Si", "Si", "Si", "Si", "Si", "Si", "Si", "Si", "Si", "Si", "Si", "Si", "Si", "Si", "Si", "Si", "Si", "Si", "Si", "Si", "Si", "Si", "Si", "Si", "Si", "Si", "Si", "Si", "Si", "Si", "Si", "Si", "Si", "Si", "Si", "Si", "Si", "Si", "Si", "Si", "Si", "Si", "Si", "Si", "Si", "Si", "Si", "Si", "Si", "Si", "Si", "Si", "Si", "Si", "Si", "Si", "Si", "Si", "Si", "Si", "Si", "Si", "Si", "Si", "Si", "Si", "Si", "Si", "Si", "Si", "Si", "Si", "Si", "Ti", "Sb", "Sb", "Sb", "Ti", "Sb", "Ti", "Ti", "Sb", "Sb", "Sb", "Sb", "Sb", "Ti", "Ti", "Ti", "Sb", "Sb", "Sb", "Sb", "Sb", "Sb", "Ti", "Ti", "Ti", "Sb", "Sb", "Sb", "Sb", "Sb", "Sb", "Ti", "Ti", "Ti", "Sb", "Sb", "Sb", "Sb", "Sb", "Sb", "Ti", "Ti", "Ti", "Sb", "Sb", "Sb"], "cartesian_positions_angstrom": [[-7.413, 3.82, -16.887], [-11.902, 0.456, -16.837], [-2.932, 0.472, -16.756], [-10.154, -1.821, -16.491], [-5.71, 1.489, -16.382], [-1.181, 4.802, -16.391], [-8.384, 0.524, -15.922], [-12.876, -2.873, -15.92], [-4.02, 3.836, -15.833], [-9.998, 2.569, -14.692], [-1.086, 2.616, -14.546], [-8.275, -1.886, -14.4], [-12.605, 1.436, -14.233], [-3.833, 1.549, -14.198], [-5.544, -0.869, -14.193], [-6.625, 2.547, -13.78], [-10.883, -0.882, -13.789], [-1.814, 5.868, -13.729], [-13.023, -2.597, -13.059], [-3.836, 2.2, -11.6], [-11.649, 2.205, -11.617], [-5.669, -1.132, -11.465], [-7.616, 2.176, -11.398], [-9.634, -1.125, -11.449], [-0.031, 2.284, -11.186], [-1.928, 5.524, -11.19], [-9.654, 3.269, -10.771], [-7.643, -0.06, -10.697], [-5.689, 3.301, -10.619], [-3.844, 0.06, -10.579], [-11.525, 0.048, -10.566], [-2.011, 3.275, -10.545], [0.026, 6.63, -10.467], [-9.6, 3.319, -8.352], [-7.676, -0.017, -8.3], [-5.754, 3.352, -8.255], [-3.851, 0.013, -8.23], [-1.938, 3.343, -8.206], [-11.512, 0.042, -8.218], [-13.437, 3.365, -8.148], [-7.696, 4.434, -7.488], [-9.579, 1.125, -7.473], [-5.775, 1.121, -7.47], [-11.483, -2.203, -7.469], [-13.458, 1.114, -7.449], [-3.852, 4.456, -7.441], [-1.933, 1.123, -7.441], [-7.693, 4.442, -5.104], [-3.846, 4.442, -5.104], [-5.77, 1.11, -5.104], [0.0, 4.442, -5.104], [-1.923, 1.11, -5.104], [-9.616, 1.11, -5.104], [-11.539, -2.221, -5.104], [-5.77, -1.11, -4.318], [-1.923, 5.552, -4.318], [-3.846, 2.221, -4.318], [-11.539, 2.221, -4.318], [0.0, 2.221, -4.318], [-7.693, 2.221, -4.318], [-9.616, -1.11, -4.318], [-5.77, -1.11, -1.963], [-1.923, 5.552, -1.963], [-3.846, 2.221, -1.963], [-11.539, 2.221, -1.963], [0.0, 2.221, -1.963], [-7.693, 2.221, -1.963], [-9.616, -1.11, -1.963], [-3.846, 0.0, -1.178], [0.0, 6.662, -1.178], [-1.923, 3.331, -1.178], [-9.616, 3.331, -1.178], [-11.539, 0.0, -1.178], [-5.77, 3.331, -1.178], [-7.693, 0.0, -1.178], [-3.846, 0.0, 1.178], [0.0, 6.662, 1.178], [-1.923, 3.331, 1.178], [-9.616, 3.331, 1.178], [-11.539, 0.0, 1.178], [-5.77, 3.331, 1.178], [-7.693, 0.0, 1.178], [-1.923, 1.11, 1.963], [-11.539, -2.221, 1.963], [0.0, 4.442, 1.963], [-7.693, 4.442, 1.963], [-9.616, 1.11, 1.963], [-3.846, 4.442, 1.963], [-5.77, 1.11, 1.963], [-1.923, 1.11, 4.318], [-11.539, -2.221, 4.318], [0.0, 4.442, 4.318], [-7.693, 4.442, 4.318], [-9.616, 1.11, 4.318], [-3.846, 4.442, 4.318], [-5.77, 1.11, 4.318], [0.0, 2.221, 5.104], [-9.616, -1.11, 5.104], [-11.539, 2.221, 5.104], [-5.77, -1.11, 5.104], [-7.693, 2.221, 5.104], [-1.923, 5.552, 5.104], [-3.846, 2.221, 5.104], [-3.838, 2.225, 7.438], [-5.77, -1.116, 7.435], [-1.861, 5.548, 7.455], [-7.699, 2.224, 7.458], [-13.42, -1.101, 7.473], [-9.63, -1.117, 7.474], [-11.506, 2.223, 7.502], [-3.814, -0.021, 8.151], [-5.763, 3.328, 8.193], [-1.908, 3.312, 8.19], [-7.693, -0.014, 8.196], [-13.418, -3.308, 8.298], [-9.587, 3.34, 8.329], [-11.521, 0.013, 8.349], [-3.788, -0.12, 10.481], [-5.708, 3.325, 10.523], [-1.955, 3.309, 10.512], [-7.712, -0.038, 10.531], [0.021, 6.637, 10.694], [-9.54, 3.299, 10.73], [-11.472, 0.007, 10.756], [-5.75, 1.047, 11.156], [-0.066, 4.378, 11.391], [-1.925, 1.12, 11.402], [-3.82, 4.333, 11.502], [-7.57, 4.448, 11.425], [-11.478, -2.243, 11.533], [-9.499, 1.095, 11.6], [-3.864, -0.12, 13.031], [-1.184, 5.126, 13.648], [-5.817, 1.788, 13.616], [-10.246, -1.537, 13.867], [-8.512, 0.712, 14.033], [-6.733, 4.999, 13.97], [-3.857, 3.996, 14.143], [-12.767, -2.662, 14.241], [-1.945, 1.727, 14.041], [-11.099, 1.766, 14.534], [-8.24, 3.038, 15.683], [-12.675, -0.299, 15.831], [-3.665, -0.445, 15.828], [-6.383, 0.628, 16.225], [-1.894, 3.978, 16.297], [-10.926, -2.641, 16.374], [-9.126, -0.341, 16.694], [-4.659, 2.921, 16.658], [-0.189, 6.302, 16.747], [-1.751, 1.671, 18.001], [-6.201, 4.961, 17.973], [-10.693, 1.682, 18.04], [-13.456, 0.696, 18.482], [-4.491, 0.64, 18.4], [-8.931, 3.999, 18.422], [-2.75, 4.985, 18.879], [-7.222, 1.659, 18.813], [-11.711, -1.63, 18.902], [-4.276, 2.945, 20.199], [-8.746, -0.368, 20.203], [-13.223, 2.991, 20.233], [-2.544, 0.644, 20.6], [-7.021, 3.965, 20.622], [-11.49, 0.654, 20.658], [-5.303, -0.374, 21.032], [-9.756, 2.968, 21.064], [-0.814, 2.985, 21.024], [-2.324, 5.026, 22.366], [-6.833, 1.66, 22.374], [-11.278, -1.647, 22.425], [-0.588, 0.701, 22.802], [-5.097, 3.989, 22.812], [-9.57, 0.668, 22.87], [-3.356, 1.673, 23.205], [-7.852, -1.669, 23.254], [-12.293, 1.696, 23.25]]}}, {"contact_face": "(100)", "contact_strains_percent": [-0.5, -0.5], "area_angstrom2": 76.9, "formula": "Sb32Si96Ti21", "electron_barrier_eV": 0.33, "hole_barrier_eV": 0.79, "interface_energy_J_per_m2": 1.1, "k_mesh": [4, 2, 1], "largest_force_eV_per_angstrom": 0.082, "relaxation_settled": true, "thickest_mixed_layer_angstrom": 0.0, "contact_atoms": 53, "contact_atoms_over_3.6_angstrom_from_the_semiconductors": 36, "structure_from_the_learned_potential": {"lattice_angstrom": [[0.0, 6.662, 0.0], [-11.539, 0.0, 0.0], [-1.958, -0.43, 39.588]], "species": ["Sb", "Sb", "Sb", "Sb", "Sb", "Sb", "Sb", "Sb", "Ti", "Ti", "Ti", "Ti", "Si", "Si", "Si", "Si", "Si", "Si", "Si", "Si", "Si", "Si", "Si", "Si", "Si", "Si", "Si", "Si", "Si", "Si", "Si", "Si", "Si", "Si", "Si", "Si", "Si", "Si", "Si", "Si", "Si", "Si", "Si", "Si", "Si", "Si", "Si", "Si", "Si", "Si", "Si", "Si", "Si", "Si", "Si", "Si", "Si", "Si", "Si", "Si", "Si", "Si", "Si", "Si", "Si", "Si", "Si", "Si", "Si", "Si", "Si", "Si", "Si", "Si", "Si", "Si", "Si", "Si", "Si", "Si", "Si", "Si", "Si", "Si", "Si", "Si", "Si", "Si", "Si", "Si", "Si", "Si", "Si", "Si", "Si", "Si", "Si", "Si", "Si", "Si", "Si", "Si", "Si", "Si", "Si", "Si", "Si", "Si", "Ti", "Ti", "Ti", "Ti", "Ti", "Sb", "Sb", "Sb", "Sb", "Sb", "Sb", "Sb", "Sb", "Ti", "Ti", "Ti", "Ti", "Sb", "Sb", "Sb", "Sb", "Sb", "Sb", "Sb", "Sb", "Ti", "Ti", "Ti", "Ti", "Sb", "Sb", "Sb", "Sb", "Sb", "Sb", "Sb", "Sb", "Ti", "Ti", "Ti", "Ti"], "cartesian_positions_angstrom": [[-3.83, 1.198, -15.461], [-6.676, 5.714, -15.326], [-0.988, 5.716, -15.326], [-9.598, 1.125, -15.24], [-9.608, 4.503, -14.093], [-0.783, 2.382, -13.958], [-6.889, 2.38, -13.956], [-3.836, 4.478, -13.922], [-5.167, 0.287, -13.204], [-2.499, 0.288, -13.201], [-8.08, 6.656, -13.052], [-11.129, 6.658, -13.051], [-3.841, 2.416, -11.925], [-11.488, 2.228, -11.419], [-7.727, 2.228, -11.416], [-1.721, 5.443, -11.385], [-5.954, 5.446, -11.389], [-9.605, 5.625, -11.176], [-3.837, 6.611, -10.828], [-5.732, 3.225, -10.665], [-1.944, 3.221, -10.667], [-9.608, 3.363, -10.589], [-11.536, 0.048, -10.426], [-7.676, 0.05, -10.425], [-3.841, 6.673, -8.397], [-1.946, 3.312, -8.298], [-5.735, 3.313, -8.296], [-9.611, 3.334, -8.24], [-0.002, 0.021, -8.12], [-7.68, 0.02, -8.119], [-3.84, 4.466, -7.504], [-0.016, 4.419, -7.47], [-7.666, 4.419, -7.469], [-5.718, 1.117, -7.465], [-1.964, 1.116, -7.465], [-9.611, 1.138, -7.419], [-5.77, 1.11, -5.104], [-7.693, 4.442, -5.104], [-1.923, 1.11, -5.104], [-3.846, 4.442, -5.104], [-9.616, 1.11, -5.104], [0.0, 4.442, -5.104], [-3.846, 2.221, -4.318], [-5.77, 5.552, -4.318], [0.0, 2.221, -4.318], [-1.923, 5.552, -4.318], [-7.693, 2.221, -4.318], [-9.616, 5.552, -4.318], [-3.846, 2.221, -1.963], [-5.77, 5.552, -1.963], [0.0, 2.221, -1.963], [-1.923, 5.552, -1.963], [-7.693, 2.221, -1.963], [-9.616, 5.552, -1.963], [-1.923, 3.331, -1.178], [-3.846, 6.662, -1.178], [-9.616, 3.331, -1.178], [0.0, 6.662, -1.178], [-5.77, 3.331, -1.178], [-7.693, 6.662, -1.178], [-1.923, 3.331, 1.178], [-3.846, 6.662, 1.178], [-9.616, 3.331, 1.178], [0.0, 6.662, 1.178], [-5.77, 3.331, 1.178], [-7.693, 6.662, 1.178], [0.0, 4.442, 1.963], [-1.923, 1.11, 1.963], [-7.693, 4.442, 1.963], [-9.616, 1.11, 1.963], [-3.846, 4.442, 1.963], [-5.77, 1.11, 1.963], [0.0, 4.442, 4.318], [-1.923, 1.11, 4.318], [-7.693, 4.442, 4.318], [-9.616, 1.11, 4.318], [-3.846, 4.442, 4.318], [-5.77, 1.11, 4.318], [-9.616, 5.552, 5.104], [0.0, 2.221, 5.104], [-5.77, 5.552, 5.104], [-7.693, 2.221, 5.104], [-1.923, 5.552, 5.104], [-3.846, 2.221, 5.104], [-5.774, 5.541, 7.417], [-3.813, 2.249, 7.454], [-7.736, 2.248, 7.455], [-1.885, 5.533, 7.48], [-9.663, 5.531, 7.481], [-11.545, 2.18, 7.51], [-3.846, -0.001, 8.104], [-7.703, 6.66, 8.105], [-5.775, 3.325, 8.181], [-1.891, 3.332, 8.326], [-9.659, 3.33, 8.327], [-11.544, 6.631, 8.412], [-3.898, 0.052, 10.401], [-7.674, 0.044, 10.402], [-5.783, 3.352, 10.514], [-1.912, 3.37, 10.711], [-9.655, 3.365, 10.713], [-0.014, 6.653, 10.851], [-5.787, 1.118, 11.302], [-3.871, 4.536, 11.308], [-7.697, 4.529, 11.313], [-9.444, 1.142, 11.449], [-2.124, 1.147, 11.451], [-0.016, 4.118, 11.971], [-5.777, 4.006, 13.042], [-4.241, 6.444, 13.093], [-7.328, 6.442, 13.095], [-1.366, 6.172, 13.219], [-10.2, 6.17, 13.22], [-0.019, 2.013, 13.962], [-8.603, 3.991, 14.042], [-2.968, 3.994, 14.04], [-5.791, 1.734, 14.366], [-8.78, 0.722, 15.404], [-2.795, 0.722, 15.403], [-5.8, 5.349, 15.501], [-0.016, 5.273, 15.507], [-7.228, 3.021, 16.487], [-1.465, 3.014, 16.466], [-4.348, 3.024, 16.482], [-10.11, 3.014, 16.466], [-5.782, 0.744, 17.588], [-0.016, 0.691, 17.509], [-8.663, 5.348, 17.49], [-2.921, 5.349, 17.487], [-8.696, 2.005, 18.821], [-2.88, 2.006, 18.82], [-5.792, 4.037, 18.824], [-0.022, 4.022, 18.816], [-10.12, 6.343, 19.847], [-4.334, 6.356, 19.851], [-7.24, 6.357, 19.851], [-1.456, 6.343, 19.846], [-8.685, 4.029, 20.875], [-2.892, 4.03, 20.875], [-0.022, 1.988, 20.879], [-5.792, 2.013, 20.876], [-0.017, 5.334, 22.194], [-5.787, 5.343, 22.163], [-8.712, 0.68, 22.198], [-2.869, 0.681, 22.197], [-1.444, 3.008, 23.216], [-7.231, 3.033, 23.212], [-10.134, 3.008, 23.216], [-4.346, 3.033, 23.214]]}, "structure_relaxed_in_r2scan": {"lattice_angstrom": [[0.0, 6.662, 0.0], [-11.539, 0.0, 0.0], [-1.94, -0.545, 39.445]], "species": ["Sb", "Sb", "Sb", "Sb", "Sb", "Sb", "Sb", "Sb", "Ti", "Ti", "Ti", "Ti", "Si", "Si", "Si", "Si", "Si", "Si", "Si", "Si", "Si", "Si", "Si", "Si", "Si", "Si", "Si", "Si", "Si", "Si", "Si", "Si", "Si", "Si", "Si", "Si", "Si", "Si", "Si", "Si", "Si", "Si", "Si", "Si", "Si", "Si", "Si", "Si", "Si", "Si", "Si", "Si", "Si", "Si", "Si", "Si", "Si", "Si", "Si", "Si", "Si", "Si", "Si", "Si", "Si", "Si", "Si", "Si", "Si", "Si", "Si", "Si", "Si", "Si", "Si", "Si", "Si", "Si", "Si", "Si", "Si", "Si", "Si", "Si", "Si", "Si", "Si", "Si", "Si", "Si", "Si", "Si", "Si", "Si", "Si", "Si", "Si", "Si", "Si", "Si", "Si", "Si", "Si", "Si", "Si", "Si", "Si", "Si", "Ti", "Ti", "Ti", "Ti", "Ti", "Sb", "Sb", "Sb", "Sb", "Sb", "Sb", "Sb", "Sb", "Ti", "Ti", "Ti", "Ti", "Sb", "Sb", "Sb", "Sb", "Sb", "Sb", "Sb", "Sb", "Ti", "Ti", "Ti", "Ti", "Sb", "Sb", "Sb", "Sb", "Sb", "Sb", "Sb", "Sb", "Ti", "Ti", "Ti", "Ti"], "cartesian_positions_angstrom": [[-3.844, 1.289, -15.38], [-6.686, 5.805, -15.266], [-1.004, 5.805, -15.266], [-9.614, 1.21, -15.141], [-9.612, 4.535, -13.881], [-0.836, 2.461, -13.9], [-6.853, 2.461, -13.9], [-3.844, 4.558, -13.844], [-5.162, 0.374, -13.105], [-2.527, 0.374, -13.104], [-8.07, 6.721, -13.01], [-11.159, 6.721, -13.012], [-3.847, 2.513, -11.979], [-11.49, 2.234, -11.39], [-7.744, 2.234, -11.39], [-1.766, 5.41, -11.404], [-5.928, 5.411, -11.405], [-9.616, 5.576, -11.256], [-3.847, 6.553, -10.786], [-5.747, 3.209, -10.643], [-1.948, 3.208, -10.643], [-9.617, 3.353, -10.539], [-11.58, 0.006, -10.45], [-7.652, 0.006, -10.449], [-3.846, 6.671, -8.392], [-1.956, 3.316, -8.278], [-5.737, 3.316, -8.277], [-9.618, 3.335, -8.198], [-0.002, 0.014, -8.138], [-7.692, 0.013, -8.137], [-3.846, 4.468, -7.489], [-0.026, 4.419, -7.462], [-7.668, 4.417, -7.462], [-5.729, 1.11, -7.468], [-1.965, 1.111, -7.467], [-9.616, 1.126, -7.421], [-5.77, 1.11, -5.104], [-7.693, 4.442, -5.104], [-1.923, 1.11, -5.104], [-3.846, 4.442, -5.104], [-9.616, 1.11, -5.104], [0.0, 4.442, -5.104], [-3.846, 2.221, -4.318], [-5.77, 5.552, -4.318], [0.0, 2.221, -4.318], [-1.923, 5.552, -4.318], [-7.693, 2.221, -4.318], [-9.616, 5.552, -4.318], [-3.846, 2.221, -1.963], [-5.77, 5.552, -1.963], [0.0, 2.221, -1.963], [-1.923, 5.552, -1.963], [-7.693, 2.221, -1.963], [-9.616, 5.552, -1.963], [-1.923, 3.331, -1.178], [-3.846, 6.662, -1.178], [-9.616, 3.331, -1.178], [0.0, 6.662, -1.178], [-5.77, 3.331, -1.178], [-7.693, 6.662, -1.178], [-1.923, 3.331, 1.178], [-3.846, 6.662, 1.178], [-9.616, 3.331, 1.178], [0.0, 6.662, 1.178], [-5.77, 3.331, 1.178], [-7.693, 6.662, 1.178], [0.0, 4.442, 1.963], [-1.923, 1.11, 1.963], [-7.693, 4.442, 1.963], [-9.616, 1.11, 1.963], [-3.846, 4.442, 1.963], [-5.77, 1.11, 1.963], [0.0, 4.442, 4.318], [-1.923, 1.11, 4.318], [-7.693, 4.442, 4.318], [-9.616, 1.11, 4.318], [-3.846, 4.442, 4.318], [-5.77, 1.11, 4.318], [-9.616, 5.552, 5.104], [0.0, 2.221, 5.104], [-5.77, 5.552, 5.104], [-7.693, 2.221, 5.104], [-1.923, 5.552, 5.104], [-3.846, 2.221, 5.104], [-5.771, 5.559, 7.424], [-3.793, 2.243, 7.45], [-7.748, 2.244, 7.45], [-1.874, 5.538, 7.481], [-9.667, 5.54, 7.481], [-11.538, 2.182, 7.505], [-3.832, -0.003, 8.123], [-7.71, 6.659, 8.125], [-5.77, 3.317, 8.109], [-1.88, 3.337, 8.322], [-9.659, 3.339, 8.324], [-11.541, 6.641, 8.419], [-3.854, 0.102, 10.424], [-7.694, 0.1, 10.426], [-5.77, 3.354, 10.414], [-1.918, 3.41, 10.715], [-9.623, 3.408, 10.718], [-0.004, 6.752, 10.825], [-5.774, 1.148, 11.312], [-3.896, 4.549, 11.267], [-7.644, 4.548, 11.271], [-9.476, 1.202, 11.491], [-2.072, 1.204, 11.489], [-0.002, 4.007, 12.059], [-5.767, 3.874, 12.946], [-4.257, 6.452, 13.055], [-7.294, 6.452, 13.059], [-1.361, 6.084, 13.138], [-10.193, 6.083, 13.141], [-0.008, 1.955, 13.905], [-8.535, 3.916, 13.966], [-3.019, 3.916, 13.964], [-5.781, 1.705, 14.415], [-8.785, 0.686, 15.362], [-2.778, 0.687, 15.359], [-5.788, 5.281, 15.455], [-0.011, 5.228, 15.456], [-7.219, 2.978, 16.484], [-1.461, 2.969, 16.415], [-4.349, 2.981, 16.481], [-10.104, 2.97, 16.417], [-5.782, 0.695, 17.581], [-0.012, 0.663, 17.449], [-8.656, 5.313, 17.432], [-2.91, 5.314, 17.428], [-8.695, 1.973, 18.784], [-2.874, 1.974, 18.783], [-5.783, 4.01, 18.788], [-0.014, 3.993, 18.771], [-10.118, 6.318, 19.808], [-4.323, 6.315, 19.813], [-7.245, 6.315, 19.814], [-1.451, 6.318, 19.806], [-8.671, 3.989, 20.832], [-2.897, 3.989, 20.831], [-0.015, 1.971, 20.832], [-5.784, 1.992, 20.831], [-0.015, 5.278, 22.168], [-5.785, 5.308, 22.129], [-8.698, 0.666, 22.148], [-2.871, 0.666, 22.148], [-1.446, 2.975, 23.174], [-7.228, 3.008, 23.149], [-10.124, 2.974, 23.173], [-4.342, 3.008, 23.149]]}}, {"contact_face": "(301)", "contact_strains_percent": [3.1, -0.5], "area_angstrom2": 64.1, "formula": "Sb26Si80Ti12", "electron_barrier_eV": 0.39, "hole_barrier_eV": 0.73, "interface_energy_J_per_m2": 1.14, "k_mesh": [4, 4, 1], "largest_force_eV_per_angstrom": 0.068, "relaxation_settled": true, "thickest_mixed_layer_angstrom": 0.0, "contact_atoms": 38, "contact_atoms_over_3.6_angstrom_from_the_semiconductors": 28, "structure_from_the_learned_potential": {"lattice_angstrom": [[0.0, 6.662, 0.0], [-9.616, -3.331, 0.0], [3.856, 0.298, 39.404]], "species": ["Sb", "Sb", "Ti", "Sb", "Sb", "Ti", "Ti", "Sb", "Sb", "Sb", "Sb", "Si", "Si", "Si", "Si", "Si", "Si", "Si", "Si", "Si", "Si", "Si", "Si", "Si", "Si", "Si", "Si", "Si", "Si", "Si", "Si", "Si", "Si", "Si", "Si", "Si", "Si", "Si", "Si", "Si", "Si", "Si", "Si", "Si", "Si", "Si", "Si", "Si", "Si", "Si", "Si", "Si", "Si", "Si", "Si", "Si", "Si", "Si", "Si", "Si", "Si", "Si", "Si", "Si", "Si", "Si", "Si", "Si", "Si", "Si", "Si", "Si", "Si", "Si", "Si", "Si", "Si", "Si", "Si", "Si", "Si", "Si", "Si", "Si", "Si", "Si", "Si", "Si", "Si", "Si", "Si", "Sb", "Sb", "Sb", "Sb", "Ti", "Ti", "Sb", "Sb", "Ti", "Sb", "Sb", "Ti", "Sb", "Sb", "Ti", "Sb", "Sb", "Ti", "Sb", "Sb", "Ti", "Sb", "Sb", "Ti", "Sb", "Sb", "Ti"], "cartesian_positions_angstrom": [[-7.709, -1.208, -16.77], [-1.404, 0.88, -16.741], [-5.928, 3.222, -16.051], [-4.173, -1.208, -15.564], [-0.764, 4.254, -15.395], [-8.668, 3.337, -15.224], [-2.011, -0.169, -14.223], [-3.91, 1.986, -14.025], [-6.986, 1.514, -13.924], [-6.651, -1.491, -13.85], [-0.381, 1.974, -13.683], [-1.899, 5.61, -11.679], [-3.824, 2.275, -11.419], [-7.611, 2.189, -11.404], [-5.78, -1.153, -11.339], [-9.609, -1.082, -11.197], [-3.792, 0.008, -10.708], [0.0, 6.617, -10.661], [-1.931, 3.446, -10.642], [-5.739, 3.314, -10.561], [-7.651, 0.01, -10.529], [-3.838, 0.004, -8.309], [-9.602, 3.311, -8.279], [-1.936, 3.359, -8.271], [-5.756, 3.324, -8.209], [-7.684, 0.0, -8.188], [-1.915, 1.117, -7.497], [-3.841, 4.464, -7.458], [-7.693, -2.236, -7.457], [-0.007, 4.441, -7.453], [-5.744, 1.1, -7.452], [-7.693, -2.221, -5.104], [-3.846, 4.442, -5.104], [-5.77, 1.11, -5.104], [0.0, 4.442, -5.104], [-1.923, 1.11, -5.104], [-5.77, -1.11, -4.318], [-1.923, 5.552, -4.318], [-3.846, 2.221, -4.318], [-7.693, 2.221, -4.318], [0.0, 2.221, -4.318], [-5.77, -1.11, -1.963], [-1.923, 5.552, -1.963], [-3.846, 2.221, -1.963], [-7.693, 2.221, -1.963], [0.0, 2.221, -1.963], [-3.846, 0.0, -1.178], [0.0, 6.662, -1.178], [-1.923, 3.331, -1.178], [-5.77, 3.331, -1.178], [-7.693, 0.0, -1.178], [-3.846, 0.0, 1.178], [0.0, 6.662, 1.178], [-1.923, 3.331, 1.178], [-5.77, 3.331, 1.178], [-7.693, 0.0, 1.178], [-1.923, 1.11, 1.963], [-7.693, -2.221, 1.963], [0.0, 4.442, 1.963], [-3.846, 4.442, 1.963], [-5.77, 1.11, 1.963], [-1.923, 1.11, 4.318], [-7.693, -2.221, 4.318], [0.0, 4.442, 4.318], [-3.846, 4.442, 4.318], [-5.77, 1.11, 4.318], [0.0, 2.221, 5.104], [-5.77, -1.11, 5.104], [-7.693, 2.221, 5.104], [-1.923, 5.552, 5.104], [-3.846, 2.221, 5.104], [-1.948, 5.559, 7.451], [-7.686, 2.22, 7.451], [-9.616, -1.099, 7.455], [-3.852, 2.199, 7.456], [-5.777, -1.116, 7.495], [-0.01, 6.659, 8.19], [-1.936, 3.336, 8.209], [-5.757, 3.305, 8.27], [-7.709, 0.018, 8.277], [-3.853, -0.004, 8.307], [-0.044, -0.009, 10.53], [-1.955, 3.348, 10.559], [-5.763, 3.219, 10.639], [-7.694, 0.044, 10.658], [-3.903, -0.009, 10.705], [-7.701, -2.248, 11.199], [-1.917, 1.153, 11.338], [-0.083, 4.474, 11.404], [-3.869, 4.387, 11.418], [-5.796, 1.053, 11.672], [-7.313, -1.964, 13.683], [-1.049, 1.496, 13.849], [-0.702, 5.153, 13.918], [-3.776, 4.687, 14.02], [-5.676, 0.177, 14.212], [-8.643, -0.001, 15.222], [-6.93, 2.413, 15.393], [-3.523, 1.217, 15.564], [-1.763, 3.449, 16.046], [-6.279, -0.874, 16.733], [-9.598, -2.124, 16.767], [-4.542, 3.486, 17.018], [-2.655, -0.837, 17.392], [-9.137, 1.171, 17.758], [-7.332, 3.489, 18.147], [-5.567, 1.188, 18.552], [-2.304, 2.482, 18.739], [-0.523, 0.152, 19.276], [-8.411, -0.841, 19.7], [-5.041, 4.475, 19.705], [-3.309, 0.154, 20.123], [-1.526, 4.483, 20.658], [-7.882, 2.449, 20.843], [-6.121, 0.148, 21.251], [-4.316, 2.462, 21.646], [-1.185, 1.142, 22.014], [-8.906, 0.152, 22.386]]}, "structure_relaxed_in_r2scan": {"lattice_angstrom": [[0.0, 6.662, 0.0], [-9.616, -3.331, 0.0], [3.903, 0.335, 39.329]], "species": ["Sb", "Sb", "Ti", "Sb", "Sb", "Ti", "Ti", "Sb", "Sb", "Sb", "Sb", "Si", "Si", "Si", "Si", "Si", "Si", "Si", "Si", "Si", "Si", "Si", "Si", "Si", "Si", "Si", "Si", "Si", "Si", "Si", "Si", "Si", "Si", "Si", "Si", "Si", "Si", "Si", "Si", "Si", "Si", "Si", "Si", "Si", "Si", "Si", "Si", "Si", "Si", "Si", "Si", "Si", "Si", "Si", "Si", "Si", "Si", "Si", "Si", "Si", "Si", "Si", "Si", "Si", "Si", "Si", "Si", "Si", "Si", "Si", "Si", "Si", "Si", "Si", "Si", "Si", "Si", "Si", "Si", "Si", "Si", "Si", "Si", "Si", "Si", "Si", "Si", "Si", "Si", "Si", "Si", "Sb", "Sb", "Sb", "Sb", "Ti", "Ti", "Sb", "Sb", "Ti", "Sb", "Sb", "Ti", "Sb", "Sb", "Ti", "Sb", "Sb", "Ti", "Sb", "Sb", "Ti", "Sb", "Sb", "Ti", "Sb", "Sb", "Ti"], "cartesian_positions_angstrom": [[-7.691, -1.227, -16.707], [-1.409, 0.867, -16.707], [-5.926, 3.177, -16.053], [-4.174, -1.242, -15.574], [-0.742, 4.27, -15.352], [-8.643, 3.362, -15.156], [-2.058, -0.164, -14.177], [-3.868, 2.038, -14.054], [-6.958, 1.484, -13.906], [-6.613, -1.514, -13.844], [-0.421, 1.967, -13.657], [-1.895, 5.61, -11.647], [-3.827, 2.283, -11.428], [-7.632, 2.201, -11.404], [-5.774, -1.133, -11.345], [-9.626, -1.07, -11.175], [-3.79, 0.02, -10.709], [-0.012, 6.629, -10.646], [-1.945, 3.452, -10.622], [-5.744, 3.321, -10.571], [-7.656, 0.012, -10.532], [-3.845, 0.004, -8.312], [-9.605, 3.314, -8.271], [-1.942, 3.357, -8.261], [-5.762, 3.324, -8.218], [-7.69, 0.004, -8.191], [-1.921, 1.114, -7.494], [-3.848, 4.46, -7.46], [-7.695, -2.235, -7.459], [-0.012, 4.441, -7.452], [-5.749, 1.1, -7.454], [-7.693, -2.221, -5.104], [-3.846, 4.442, -5.104], [-5.77, 1.11, -5.104], [0.0, 4.442, -5.104], [-1.923, 1.11, -5.104], [-5.77, -1.11, -4.318], [-1.923, 5.552, -4.318], [-3.846, 2.221, -4.318], [-7.693, 2.221, -4.318], [0.0, 2.221, -4.318], [-5.77, -1.11, -1.963], [-1.923, 5.552, -1.963], [-3.846, 2.221, -1.963], [-7.693, 2.221, -1.963], [0.0, 2.221, -1.963], [-3.846, 0.0, -1.178], [0.0, 6.662, -1.178], [-1.923, 3.331, -1.178], [-5.77, 3.331, -1.178], [-7.693, 0.0, -1.178], [-3.846, 0.0, 1.178], [0.0, 6.662, 1.178], [-1.923, 3.331, 1.178], [-5.77, 3.331, 1.178], [-7.693, 0.0, 1.178], [-1.923, 1.11, 1.963], [-7.693, -2.221, 1.963], [0.0, 4.442, 1.963], [-3.846, 4.442, 1.963], [-5.77, 1.11, 1.963], [-1.923, 1.11, 4.318], [-7.693, -2.221, 4.318], [0.0, 4.442, 4.318], [-3.846, 4.442, 4.318], [-5.77, 1.11, 4.318], [0.0, 2.221, 5.104], [-5.77, -1.11, 5.104], [-7.693, 2.221, 5.104], [-1.923, 5.552, 5.104], [-3.846, 2.221, 5.104], [-1.945, 5.561, 7.455], [-7.681, 2.222, 7.454], [-9.614, -1.097, 7.46], [-3.845, 2.203, 7.461], [-5.772, -1.113, 7.495], [-0.004, 6.658, 8.194], [-1.931, 3.338, 8.22], [-5.751, 3.306, 8.263], [-7.705, 0.017, 8.273], [-3.848, -0.004, 8.313], [-0.038, -0.011, 10.536], [-1.951, 3.342, 10.575], [-5.75, 3.21, 10.627], [-7.682, 0.034, 10.649], [-3.905, -0.019, 10.711], [-7.685, -2.26, 11.181], [-1.92, 1.133, 11.35], [-0.063, 4.462, 11.407], [-3.867, 4.38, 11.432], [-5.799, 1.051, 11.651], [-7.28, -1.97, 13.665], [-1.088, 1.508, 13.856], [-0.74, 5.173, 13.914], [-3.827, 4.621, 14.059], [-5.642, 0.16, 14.186], [-8.679, -0.039, 15.173], [-6.961, 2.386, 15.362], [-3.532, 1.236, 15.59], [-1.785, 3.479, 16.072], [-6.296, -0.875, 16.719], [-9.636, -2.111, 16.722], [-4.563, 3.492, 17.039], [-2.726, -0.841, 17.405], [-9.123, 1.177, 17.718], [-7.347, 3.509, 18.128], [-5.585, 1.225, 18.531], [-2.29, 2.502, 18.716], [-0.506, 0.135, 19.23], [-8.392, -0.838, 19.651], [-5.037, 4.493, 19.7], [-3.307, 0.19, 20.12], [-1.525, 4.484, 20.635], [-7.846, 2.43, 20.818], [-6.081, 0.147, 21.218], [-4.304, 2.478, 21.632], [-1.087, 1.165, 21.946], [-8.864, 0.164, 22.315]]}}], "notes_on_the_results": {"notes": ["the search could add or remove atoms at the chemical potentials given, as if from a reservoir, and the interface energy includes what that gained; had the two crystals been their only source, with pure elements left over, the same cells would give 1.27 J/m², or less if those elements reacted in turn"]}, "run_times": ["structure search with the learned potential PET-MAD, 3 runs (118 to 177 atoms): 562 to 700 s each on 16 vCPUs (AMD EPYC).", "r²SCAN relaxation in our DFT code, 3 runs (118 to 177 atoms): 60 to 216 s each on 16 vCPUs (AMD EPYC).", "r²SCAN single point in our DFT code (177 atoms): 788 s on 16 vCPUs (AMD EPYC).", "r²SCAN single point in our DFT code, 2 runs (118 to 149 atoms): 91 to 118 s each on 16 vCPUs (AMD EPYC)."]}